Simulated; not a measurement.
{"series": "Core levels after a step on α-cristobalite SiO₂(101) with 4.9 single silanols per nm²: M(OEt)₃ binds at O–H and loses OEt as EtOH", "what_changes": "the central atom M", "about": "These values are gathered from the members' own records, and the series may have further members that aren't given here. A pair of members is compared in the methods that have both. The methods disagree on it if two put it in opposite orders, each by more than any stated margin, and it's otherwise too close to tell if one is within that margin. Signs are counted likewise. A percentage is null where the mean size is within the margin. Agreement between methods doesn't show that they're right.", "quantities": [{"quantity": "O 1s binding energy from the clean face's vacuum level, in eV", "methods_and_checks": ["Plane-wave PAW DFT in VASP 6.6.1, as the difference of total energies with and without a core hole, corrected on a surface for the hole's periodic images. Each functional takes the same structure, which r²SCAN+rVV10 in our DFT code relaxed, mostly from a learned potential's proposal. Each element's binding energies are tied to one measured line, so the functionals' agreement on their size shows little, and it's their changes between members that test them. The runs have a frozen core, and on our test molecules r²SCAN's 2p shifts of Al, Si, P and S were on average 6 to 7% larger than all-electron PySCF's, by up to 0.6 eV, and some metals' were off by as large a share or more. A small shift whose initial- and final-state parts nearly cancel can be off by a larger one. A member with unlike atoms of an element gives the sort that its note names. Unless the quantity names an element, that atom can be of another element from one member to the next, as the one that binds comes first. Outside metals each face has its own zero, its vacuum level, so a change of binding energy between faces includes that of their potentials, and spectra wouldn't show it as it stands. Members can differ in their site and coverage, and their own records have the known errors."], "members": [{"member": "B", "note": "1s of O in C4H10BO2, bonded to B and C; its sort is unchecked against measurements", "r²SCAN": 538.03, "HSE06": 538.03, "PBEsol": 538.11}, {"member": "Sb", "note": "1s of O in C4H10O2Sb, bonded to C and Sb; the mean of 1 at 536.82 and 1 at 537.19 in r²SCAN; its own record has a doubt; its sort is unchecked against measurements. At least one line's energy was slow to settle, probably as electrons drifted into a level that the hole pulls down, so every functional's value may include some or all of that transfer.", "HSE06": 536.98, "PBEsol": 537.16}]}, {"quantity": "C 1s binding energy from the clean face's vacuum level, in eV", "methods_and_checks": ["Plane-wave PAW DFT in VASP 6.6.1, as the difference of total energies with and without a core hole, corrected on a surface for the hole's periodic images. Each functional takes the same structure, which r²SCAN+rVV10 in our DFT code relaxed, mostly from a learned potential's proposal. Each element's binding energies are tied to one measured line, so the functionals' agreement on their size shows little, and it's their changes between members that test them. The runs have a frozen core, and on our test molecules r²SCAN's 2p shifts of Al, Si, P and S were on average 6 to 7% larger than all-electron PySCF's, by up to 0.6 eV, and some metals' were off by as large a share or more. A small shift whose initial- and final-state parts nearly cancel can be off by a larger one. A member with unlike atoms of an element gives the sort that its note names. Unless the quantity names an element, that atom can be of another element from one member to the next, as the one that binds comes first. Outside metals each face has its own zero, its vacuum level, so a change of binding energy between faces includes that of their potentials, and spectra wouldn't show it as it stands. Members can differ in their site and coverage, and their own records have the known errors."], "members": [{"member": "B", "note": "1s of C in C4H10BO2, bonded to 2 H, O and C; its sort is unchecked against measurements", "r²SCAN": 291.92, "HSE06": 291.97, "PBEsol": 291.87}, {"member": "Sb", "note": "1s of C in C4H10O2Sb, bonded to 2 H, O and C; the mean of 1 at 291.49 and 1 at 291.96 in r²SCAN; its own record has a doubt; its sort is unchecked against measurements. At least one line's energy was slow to settle, probably as electrons drifted into a level that the hole pulls down, so every functional's value may include some or all of that transfer.", "HSE06": 291.75, "PBEsol": 291.77}]}, {"quantity": "shift from the substrate's own line, of a surface atom that the species has changed, in eV", "methods_and_checks": ["Plane-wave PAW DFT in VASP 6.6.1, as the difference of total energies with and without a core hole, corrected on a surface for the hole's periodic images. Each functional takes the same structure, which r²SCAN+rVV10 in our DFT code relaxed, mostly from a learned potential's proposal. Each element's binding energies are tied to one measured line, so the functionals' agreement on their size shows little, and it's their changes between members that test them. The runs have a frozen core, and on our test molecules r²SCAN's 2p shifts of Al, Si, P and S were on average 6 to 7% larger than all-electron PySCF's, by up to 0.6 eV, and some metals' were off by as large a share or more. A small shift whose initial- and final-state parts nearly cancel can be off by a larger one. A member with unlike atoms of an element gives the sort that its note names. Unless the quantity names an element, that atom can be of another element from one member to the next, as the one that binds comes first. Outside metals each face has its own zero, its vacuum level, so a change of binding energy between faces includes that of their potentials, and spectra wouldn't show it as it stands. Members can differ in their site and coverage, and their own records have the known errors."], "members": [{"member": "B", "note": "1s of surface O bonded to Si, and to B of the species; its sort is unchecked against measurements", "r²SCAN": 0.07, "HSE06": 0.06, "PBEsol": 0.09}, {"member": "Sb", "note": "1s of surface O bonded to Si, and to Sb of the species; its own record has a doubt; its sort is unchecked against measurements. Its energy was slow to settle, probably as electrons drifted into a level that the hole pulls down, so every functional's value may include some or all of that transfer.", "HSE06": -0.98, "PBEsol": -0.89}]}]}